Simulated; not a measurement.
{"formula": "RbEuCl3", "space_group": "Pnma", "property": "electric field gradients and quadrupole couplings", "method": {"name": "r²SCAN+rVV10", "program": "dft", "known_error": "In our tests on 74 crystals, none a known magnet or with a U, 83 quadrupole couplings lay typically 10% from the measured ones, but small ones can be far off, and in four salts with nearly degenerate d orbitals Fe's Mössbauer splittings were mostly 1.6 to 3 times too large."}, "notes": ["The gradients are for atoms at rest. Vzz is the tensor's principal value of largest size. A coupling is the size of eQVzz/h, for the isotope's tabulated quadrupole moment Q (Stone, IAEA, INDC(NDS)-0833, 2021). A site's number counts its element's sites in the structure's order.", "Spin–orbit coupling is left out, which can move the gradients at and beside Eu. In our tests it moved some heavy elements' by next to nothing, and Bi's in Bi₂Se₃ by over half.", "We haven't compared a gradient at Eu with measurement, so the known error doesn't cover it.", "The gradients are those of the magnetic state, whose order, uneven filling of the orbitals or slight distortion can give a site a gradient or an asymmetry that the structure's symmetry forbids. Where it makes a site's atoms differ, the largest is given. An NQR line leaves out the hyperfine field of that order, which would split it.", "The remaining notes are on the crystal's structure and ground state.", "r²SCAN can make the volume of a compound of divalent Eu 5% too small.", "r²SCAN puts europium's filled 4f states too high, so the real gap may be much wider than r²SCAN's.", "r²SCAN+rVV10 can choose the wrong magnetic order, or give one to a crystal that really has none."], "caution": "Some of these results are doubtful; see the notes after them.", "values": {"sites": {"Rb": {"Vzz_1e21_V_per_m2": -1.75, "asymmetry": 0.42, "isotope": "87Rb", "quadrupole_coupling_size_MHz": 5.65, "highest_NQR_line_MHz": 2.91}, "Eu": {"Vzz_1e21_V_per_m2": 1.36, "asymmetry": 0.9, "isotope": "151Eu", "quadrupole_coupling_size_MHz": 29.6, "highest_NQR_line_MHz": 7.97}, "Cl1": {"Vzz_1e21_V_per_m2": 2.29, "asymmetry": 0.46, "Vzz_axis": "along b", "isotope": "35Cl", "quadrupole_coupling_size_MHz": 4.52, "highest_NQR_line_MHz": 2.34}, "Cl2": {"Vzz_1e21_V_per_m2": 2.34, "asymmetry": 0.39, "Vzz_axis": "at 12° to its shortest bond (to Eu)", "isotope": "35Cl", "quadrupole_coupling_size_MHz": 4.63, "highest_NQR_line_MHz": 2.37}}}, "structure": {"cell": {"a": 7.925, "b": 10.825, "c": 7.475}, "sites": [["Rb", "4c", 0.0723, 0.25, 0.4754], ["Eu", "4a", 0, 0, 0], ["Cl", "4c", 0.468, 0.25, 0.6052], ["Cl", "8d", 0.1986, 0.5537, 0.6926]], "relaxed_in": "r²SCAN+rVV10", "starting_structure": "a calculated one from the Open Quantum Materials Database"}, "ground_state": {"method": "r²SCAN+rVV10", "program": "dft", "energy_above_hull_meV_per_atom": 38, "magnetic_order": "ferromagnetic", "kind_of_order_is_decided_in_this_method": false}, "notes_on_the_results": {"notes": ["By Löwdin's projections, Cl1's p orbital along the axis of Vzz holds 1.81 electrons, and the two across it 1.88 each on average; Cl2's p orbital along the axis of Vzz holds 1.81 electrons, and the two across it 1.88 each on average. These counts move charge from anions to cations, so they compare only between sites with like neighbours, and to about 0.03 electron. In our tests an imbalance of under 0.2 electron followed the gradient poorly.", "Where the asymmetry is near 1, Vzz's sign and axis say little.", "The remaining notes are on the crystal's structure and ground state.", "The magnetic order is undecided, since the lowest states are too close to rank with confidence."]}, "run_times": {"this_property": ["r²SCAN+rVV10 single point with electric field gradients (20 atoms, 64 k-points, spin-polarised): 71 s on 16 vCPUs (Intel Xeon).", "r²SCAN+rVV10 single point (20 atoms, 64 k-points, spin-polarised): 1.8 min on 16 vCPUs (Intel Xeon).", "Together these used 48 vCPU-minutes."]}}